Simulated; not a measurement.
{"material": "amorphous SiO₂/largely crystalline HfO₂ with an oxide layer of 75% Sn and 25% Sc", "family": "dipole layers between amorphous silica and largely crystalline hafnia", "design": {"dopant": "Sc", "codopant": "Sn", "share": 75}, "added_cations_1e14_per_cm2": {"Sc": 1.81, "Sn": 5.44}, "method": "Learned potentials made this structure. NEP89 quenched the two films, and PET-MAD relaxed them, and then, with every mass set to 25 u, melted the middle of the stack at 5000 K, held it at 3200 K for 4.5 ps, cooled it to 1400 K in 9 ps and then to 100 K, and relaxed it. r²SCAN at 500 eV (PAW, Γ point, dipole correction) then relaxed it for up to 12 steps, towards 0.12 eV/Å. Atoms tagged 0 stayed where the potentials put them, and those tagged 2 moved as one body. The undoped stacks' and crystalline oxides' values were calculated beforehand in the DFT code, with the same PAW files. A threshold shift is the vacuum step of a blank, which is the same stack with a layer of HfO₂, less this stack's.", "check_against_measurements": "This method missed its check: for six elements, differences between mean shifts were 0.32 V off, where 0.25 was allowed and predicting no change gives 0.44. That supports a large change's direction, and not its size. The other quantities are unchecked. Measured with Sc alone, in other stacks: −0.05 V for a whole film of its oxide, with fixed charge taken out (Adachi et al., ECS Transactions 11(4), 157, 2007). No measured shift was compared for Sn.", "limits": "There is no silicon channel, gate metal or fixed charge, and the layer was put at the interface by hand. The potentials have no explicit long-range electrostatics. PET-MAD's energies favour large dipoles more than r²SCAN's do, so it probably exaggerates differences between layers. The slab's free faces can set its gap. The melt's height is fixed by an assumed volume for each oxide, which the added thickness mostly repeats.", "note": "This is one small glass. Its step scatters from glass to glass by 0.6 to 1.2 V, depending on the layer, so only the mean of many is a prediction. A state's shares are as the DFT code divides it among the atoms, and another division would give other shares.", "zero_of_the_shifts": "The blank only adds HfO₂ to HfO₂, which should shift nothing, yet its vacuum step lies 0.26 ± 0.05 V from that of the stack with no layer, for an unknown cause. So the zero of these shifts is unsure by about that much, and those from the blank were mostly more negative than the measured ones. This layer's mean shift is negative from the blank and positive from the stack with no layer, so the calculation doesn't show which way it moves a threshold.", "threshold_shift_of_all_cells_V": {"mean": -0.063, "standard_error": 0.071, "cells": 120, "mean_from_the_stack_with_no_layer": 0.221}, "r2SCAN": {"vacuum_step_hafnia_less_silica_eV": -2.453, "slab_gap_eV": 2.592, "highest_filled_state_shares": {"O": 0.94, "Si": 0.04, "Hf": 0.0, "Sn": 0.0, "Sc": 0.01}, "lowest_empty_state_shares": {"O": 0.57, "Si": 0.02, "Hf": 0.06, "Sn": 0.33, "Sc": 0.0}, "threshold_shift_V": 1.064, "largest_force_left_eV_per_angstrom": 0.112, "dopants": {"Sc": {"effective_coordination_number": 4.47, "oxygen_bond_angstrom": 2.01, "share_of_its_oxygens_on_Si": 0.33, "share_of_its_oxygens_on_Hf": 0.67}, "Sn": {"effective_coordination_number": 4.83, "oxygen_bond_angstrom": 2.026, "share_of_its_oxygens_on_Si": 0.36, "share_of_its_oxygens_on_Hf": 0.68}}, "Si_O_Si_bridges": 41, "oxygens_on_one_Si": 14, "O_O_bonds": 0}, "structure_from_the_learned_potentials": {"cell_angstrom": [10.5, 10.5, 29.0], "elements": "O O O Si O O Si Si O O O O O O Si O O Si Si O O O Si O O Si Si Si Si O O O Si Si O O O O O O O O O Si O Si O O O O O O Si Si Si O Si O Si O Si O O Si O Si Si O O O O O O O Hf O O O Hf O O O Hf O O O O Hf Hf Hf O Hf Hf Hf O Hf Hf O Hf O Hf Hf O O O Hf Hf O O O O O Hf O O O Hf O O O Hf Hf O Hf O Hf Hf O O O O O O O O O Hf O O O O O O O O O O Sn O O O Sn O Sn Sc O O O O Sn Sn Sn Sc O O O O", "tags": "00101011101100111000011000001111010101111000110011001100011111110000110021212221121112122211212111211121221221111212221222212111111222112222121211111111111111111111111", "positions_angstrom": [[1.993, 1.491, 8.786], [4.124, 2.274, 7.389], [9.664, 2.963, 14.445], [9.264, 4.665, 5.865], [8.152, 4.256, 12.613], [5.684, 2.677, 5.358], [6.128, 9.806, 8.702], [3.213, 1.339, 13.732], [8.765, 9.416, 10.385], [8.797, 4.752, 7.42], [5.297, 5.777, 10.461], [0.734, 5.623, 9.345], [2.145, 7.383, 7.849], [10.11, 0.345, 8.542], [5.348, 4.304, 9.712], [9.203, 8.385, 16.345], [1.825, 3.425, 10.523], [0.971, 0.713, 7.779], [4.201, 2.12, 5.783], [4.209, 0.537, 5.421], [8.827, 8.846, 5.875], [4.814, 1.434, 13.881], [9.399, 0.37, 10.02], [0.707, 1.694, 6.496], [6.186, 9.282, 5.854], [2.077, 8.446, 6.617], [9.853, 7.606, 6.184], [4.667, 9.713, 6.242], [6.711, 1.573, 10.671], [2.2, 6.003, 11.452], [6.004, 3.033, 10.558], [6.441, 4.612, 8.563], [0.854, 7.152, 8.814], [8.92, 4.785, 11.269], [7.365, 2.613, 7.488], [3.889, 3.791, 9.264], [4.688, 10.034, 7.831], [1.194, 8.055, 10.134], [2.676, 1.242, 12.239], [8.195, 1.475, 10.023], [2.039, 8.41, 12.591], [10.065, 7.369, 7.811], [2.804, 2.816, 5.21], [7.881, 3.848, 8.406], [5.924, 0.39, 9.887], [10.168, 1.571, 15.169], [1.689, 9.894, 7.221], [1.978, 3.761, 7.487], [10.484, 4.493, 11.68], [2.558, 2.657, 14.423], [3.549, 8.567, 5.941], [7.71, 10.076, 7.878], [2.351, 7.621, 11.239], [1.273, 4.902, 10.693], [2.926, 2.761, 8.356], [8.186, 3.61, 5.192], [1.425, 3.113, 6.102], [6.036, 8.267, 9.287], [6.41, 1.375, 13.782], [9.494, 8.398, 13.33], [5.415, 7.418, 10.575], [10.478, 0.834, 11.101], [6.772, 6.198, 17.85], [8.26, 3.802, 14.178], [9.304, 6.249, 5.448], [7.235, 2.443, 5.866], [7.643, 9.903, 6.267], [7.726, 0.898, 5.576], [8.597, 3.976, 9.884], [7.046, 2.748, 14.428], [0.268, 4.088, 5.532], [0.856, 7.983, 5.633], [8.251, 4.82, 23.756], [1.495, 8.392, 19.91], [1.706, 3.067, 23.38], [1.397, 3.05, 18.166], [8.248, 1.321, 23.751], [0.235, 10.068, 21.994], [9.621, 8.318, 22.281], [4.058, 1.386, 19.985], [9.384, 3.119, 18.191], [0.233, 3.07, 21.992], [5.376, 8.128, 17.941], [4.229, 6.507, 18.291], [9.372, 4.885, 20.1], [2.958, 10.075, 21.796], [4.062, 8.31, 20.177], [1.707, 10.068, 23.382], [1.707, 6.567, 23.375], [6.958, 6.568, 23.383], [6.758, 1.236, 19.871], [2.727, 3.118, 19.715], [4.373, 8.32, 22.278], [2.733, 10.019, 19.723], [3.001, 8.32, 23.748], [7.893, 10.1, 19.685], [7.975, 6.439, 19.683], [3.805, 1.314, 16.692], [6.954, 3.068, 23.38], [1.058, 4.881, 16.431], [7.902, 3.014, 19.648], [0.197, 4.76, 18.33], [0.558, 1.319, 23.808], [2.662, 10.448, 14.488], [3.001, 4.818, 23.746], [9.621, 1.318, 22.28], [0.081, 1.369, 18.325], [5.81, 8.322, 23.808], [5.483, 3.067, 21.99], [1.457, 9.95, 17.85], [9.304, 1.37, 20.101], [1.573, 4.928, 19.794], [2.913, 9.951, 16.419], [2.96, 6.57, 21.792], [9.048, 0.951, 16.17], [5.486, 6.57, 21.994], [4.368, 1.318, 22.28], [0.56, 4.821, 23.806], [9.344, 8.172, 20.08], [8.209, 10.069, 21.797], [6.956, 10.068, 23.38], [9.619, 4.819, 22.281], [8.251, 8.318, 23.754], [2.558, 3.316, 16.321], [0.56, 8.316, 23.807], [2.804, 6.645, 19.727], [0.043, 8.341, 18.421], [6.829, 4.784, 19.985], [9.424, 10.08, 18.351], [3.858, 3.411, 18.05], [9.364, 6.439, 18.011], [8.208, 6.568, 21.798], [0.236, 6.568, 21.986], [5.809, 4.818, 23.805], [6.849, 8.297, 19.434], [4.183, 9.88, 18.218], [4.372, 4.818, 22.276], [5.807, 1.318, 23.807], [2.954, 3.064, 21.793], [3.0, 1.32, 23.756], [4.066, 4.794, 20.204], [8.205, 3.072, 21.796], [1.51, 6.858, 17.993], [5.487, 10.069, 21.987], [8.738, 6.354, 11.015], [1.518, 1.215, 19.785], [3.882, 7.934, 10.801], [0.784, 9.218, 13.807], [0.064, 0.581, 13.934], [6.442, 3.006, 18.109], [3.826, 8.161, 16.392], [8.049, 6.687, 16.34], [6.403, 7.834, 11.824], [5.25, 1.368, 18.238], [5.362, 4.745, 18.549], [0.872, 1.738, 16.252], [1.413, 8.282, 15.486], [6.924, 0.038, 14.522], [3.558, 5.054, 15.813], [7.818, 9.88, 16.117], [2.42, 6.595, 16.18], [8.354, 8.115, 11.758], [1.055, 2.203, 11.865], [8.194, 5.12, 15.158], [6.695, 10.375, 17.726], [6.855, 1.22, 12.237], [6.612, 8.16, 16.22]]}, "structure_after_r2SCAN": {"cell_angstrom": [10.5, 10.5, 29.0], "elements": "O O O Si O O Si Si O O O O O O Si O O Si Si O O O Si O O Si Si Si Si O O O Si Si O O O O O O O O O Si O Si O O O O O O Si Si Si O Si O Si O Si O O Si O Si Si O O O O O O O Hf O O O Hf O O O Hf O O O O Hf Hf Hf O Hf Hf Hf O Hf Hf O Hf O Hf Hf O O O Hf Hf O O O O O Hf O O O Hf O O O Hf Hf O Hf O Hf Hf O O O O O O O O O Hf O O O O O O O O O O Sn O O O Sn O Sn Sc O O O O Sn Sn Sn Sc O O O O", "tags": "00101011101100111000011000001111010101111000110011001100011111110000110021212221121112122211212111211121221221111212221222212111111222112222121211111111111111111111111", "positions_angstrom": [[1.993, 1.491, 8.786], [4.124, 2.274, 7.389], [9.362, 2.865, 14.409], [9.264, 4.665, 5.865], [8.027, 4.207, 12.532], [5.684, 2.677, 5.358], [6.125, 9.783, 8.682], [3.016, 1.219, 13.663], [8.757, 9.378, 10.313], [8.797, 4.752, 7.42], [5.238, 5.768, 10.445], [0.728, 5.628, 9.358], [2.145, 7.383, 7.849], [10.11, 0.345, 8.542], [5.331, 4.297, 9.702], [8.87, 8.251, 16.25], [1.803, 3.455, 10.566], [0.971, 0.713, 7.779], [4.201, 2.12, 5.783], [4.209, 0.537, 5.421], [8.827, 8.846, 5.875], [4.599, 1.318, 13.914], [9.375, 0.352, 10.003], [0.707, 1.694, 6.496], [6.186, 9.282, 5.854], [2.077, 8.446, 6.617], [9.853, 7.606, 6.184], [4.667, 9.713, 6.242], [6.654, 1.541, 10.646], [2.147, 6.014, 11.492], [5.982, 3.015, 10.528], [6.451, 4.624, 8.585], [0.854, 7.152, 8.814], [8.857, 4.745, 11.232], [7.365, 2.613, 7.488], [3.869, 3.781, 9.274], [4.688, 10.034, 7.831], [1.153, 8.06, 10.133], [2.587, 1.095, 12.143], [8.154, 1.433, 10.053], [1.981, 8.414, 12.576], [10.065, 7.369, 7.811], [2.804, 2.816, 5.21], [7.881, 3.848, 8.406], [5.89, 0.347, 9.874], [9.851, 1.46, 15.078], [1.689, 9.894, 7.221], [1.978, 3.761, 7.487], [10.415, 4.528, 11.695], [2.261, 2.54, 14.266], [3.549, 8.567, 5.941], [7.71, 10.076, 7.878], [2.309, 7.623, 11.227], [1.221, 4.92, 10.725], [2.926, 2.761, 8.356], [8.186, 3.61, 5.192], [1.425, 3.113, 6.102], [6.022, 8.24, 9.268], [6.194, 1.321, 13.733], [9.368, 8.252, 13.2], [5.353, 7.404, 10.54], [10.423, 0.801, 11.122], [6.367, 6.074, 17.696], [8.007, 3.745, 14.087], [9.304, 6.249, 5.448], [7.235, 2.443, 5.866], [7.643, 9.903, 6.267], [7.726, 0.898, 5.576], [8.619, 3.896, 9.863], [6.76, 2.737, 14.343], [0.268, 4.088, 5.532], [0.856, 7.983, 5.633], [7.776, 4.685, 23.633], [1.04, 8.269, 19.811], [1.232, 2.932, 23.257], [0.942, 2.921, 18.066], [7.773, 1.185, 23.629], [-0.24, 9.933, 21.872], [9.146, 8.182, 22.159], [3.61, 1.27, 19.862], [8.936, 2.991, 18.066], [-0.242, 2.934, 21.87], [4.98, 7.988, 17.777], [3.839, 6.389, 18.199], [8.916, 4.74, 19.977], [2.483, 9.94, 21.674], [3.595, 8.189, 20.072], [1.232, 9.933, 23.26], [1.232, 6.431, 23.253], [6.483, 6.432, 23.261], [6.301, 1.096, 19.772], [2.28, 3.001, 19.587], [3.898, 8.185, 22.156], [2.274, 9.889, 19.604], [2.526, 8.185, 23.626], [7.446, 9.962, 19.58], [7.533, 6.312, 19.566], [3.408, 1.199, 16.622], [6.479, 2.932, 23.258], [0.657, 4.775, 16.333], [7.458, 2.889, 19.53], [-0.246, 4.614, 18.207], [0.083, 1.184, 23.686], [2.373, 10.374, 14.423], [2.526, 4.682, 23.624], [9.146, 1.183, 22.158], [-0.366, 1.24, 18.172], [5.335, 8.187, 23.686], [5.008, 2.932, 21.868], [1.028, 9.822, 17.725], [8.846, 1.24, 19.97], [1.125, 4.828, 19.652], [2.523, 9.815, 16.331], [2.485, 6.434, 21.67], [8.796, 0.843, 16.17], [5.011, 6.434, 21.871], [3.894, 1.182, 22.158], [0.085, 4.686, 23.683], [8.893, 8.033, 19.971], [7.734, 9.933, 21.675], [6.481, 9.933, 23.258], [9.144, 4.683, 22.158], [7.776, 8.183, 23.631], [2.166, 3.196, 16.193], [0.085, 8.18, 23.684], [2.371, 6.529, 19.596], [-0.382, 8.211, 18.307], [6.38, 4.662, 19.852], [8.97, 9.928, 18.247], [3.396, 3.337, 17.917], [8.951, 6.32, 17.91], [7.733, 6.433, 21.675], [-0.239, 6.432, 21.864], [5.334, 4.683, 23.683], [6.404, 8.16, 19.319], [3.78, 9.742, 18.109], [3.897, 4.683, 22.154], [5.332, 1.182, 23.684], [2.479, 2.928, 21.671], [2.525, 1.184, 23.634], [3.616, 4.653, 20.081], [7.73, 2.936, 21.674], [1.13, 6.791, 17.848], [5.012, 9.934, 21.865], [8.609, 6.29, 10.902], [1.066, 1.071, 19.656], [3.828, 7.932, 10.769], [0.578, 9.165, 13.649], [-0.27, 0.446, 13.885], [5.994, 2.856, 18.008], [3.449, 8.023, 16.278], [7.681, 6.598, 16.231], [6.313, 7.82, 11.809], [4.834, 1.209, 18.147], [4.925, 4.622, 18.413], [0.57, 1.654, 16.132], [1.081, 8.209, 15.362], [6.76, 0.001, 14.463], [3.122, 4.954, 15.66], [7.526, 9.782, 16.082], [1.997, 6.492, 16.032], [8.248, 8.058, 11.615], [1.036, 2.183, 11.83], [7.922, 5.065, 15.059], [6.299, 10.25, 17.622], [6.684, 1.18, 12.215], [6.276, 8.072, 16.101]]}, "run_times": ["melt and quench of 2 cells with the learned potential PET-MAD, 64 runs (167 atoms): 2,119 to 5,516 s each on 4 vCPUs (AMD EPYC, Intel Xeon).", "r²SCAN relaxation, 127 runs (167 atoms): 116 to 1,240 s each on 16 vCPUs (AMD EPYC, Intel Xeon).", "HSE06 single point, 4 runs (167 atoms): 439 to 842 s each on 16 vCPUs (AMD EPYC, Intel Xeon)."]}